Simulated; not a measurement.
{"material": "amorphous SiO₂/largely crystalline HfO₂ with an oxide layer of 75% Zr and 25% Lu", "family": "dipole layers between amorphous silica and largely crystalline hafnia", "design": {"dopant": "Zr", "codopant": "Lu", "share": 25}, "added_cations_1e14_per_cm2": {"Lu": 1.81, "Zr": 5.44}, "method": "Learned potentials made this structure. NEP89 quenched the two films, and PET-MAD relaxed them, and then, with every mass set to 25 u, melted the middle of the stack at 5000 K, held it at 3200 K for 4.5 ps, cooled it to 1400 K in 9 ps and then to 100 K, and relaxed it. r²SCAN at 500 eV (PAW, Γ point, dipole correction) then relaxed it for up to 12 steps, towards 0.12 eV/Å. Atoms tagged 0 stayed where the potentials put them, and those tagged 2 moved as one body. The undoped stacks' and crystalline oxides' values were calculated beforehand in the DFT code, with the same PAW files. A threshold shift is the vacuum step of a blank, which is the same stack with a layer of HfO₂, less this stack's.", "check_against_measurements": "This method missed its check: for six elements, differences between mean shifts were 0.32 V off, where 0.25 was allowed and predicting no change gives 0.44. That supports a large change's direction, and not its size. The other quantities are unchecked. No measured shift was compared for Lu. No measured shift was compared for Zr.", "limits": "There is no silicon channel, gate metal or fixed charge, and the layer was put at the interface by hand. The potentials have no explicit long-range electrostatics. PET-MAD's energies favour large dipoles more than r²SCAN's do, so it probably exaggerates differences between layers. The slab's free faces can set its gap. The melt's height is fixed by an assumed volume for each oxide, which the added thickness mostly repeats.", "note": "This is one small glass. Its step scatters from glass to glass by 0.6 to 1.2 V, depending on the layer, so only the mean of many is a prediction. A state's shares are as the DFT code divides it among the atoms, and another division would give other shares.", "zero_of_the_shifts": "The blank only adds HfO₂ to HfO₂, which should shift nothing, yet its vacuum step lies 0.26 ± 0.05 V from that of the stack with no layer, for an unknown cause. So the zero of these shifts is unsure by about that much, and those from the blank were mostly more negative than the measured ones. This layer's mean shift is negative from the blank and positive from the stack with no layer, so the calculation doesn't show which way it moves a threshold.", "threshold_shift_of_all_cells_V": {"mean": -0.093, "standard_error": 0.061, "cells": 127, "mean_from_the_stack_with_no_layer": 0.165}, "r2SCAN": {"vacuum_step_hafnia_less_silica_eV": -1.552, "slab_gap_eV": 4.12, "highest_filled_state_shares": {"O": 0.92, "Si": 0.01, "Hf": 0.01, "Zr": 0.0, "Lu": 0.05}, "lowest_empty_state_shares": {"O": 0.45, "Si": 0.0, "Hf": 0.52, "Zr": 0.03, "Lu": 0.0}, "threshold_shift_V": 0.262, "largest_force_left_eV_per_angstrom": 0.107, "dopants": {"Lu": {"effective_coordination_number": 4.52, "oxygen_bond_angstrom": 2.163, "share_of_its_oxygens_on_Si": 0.9, "share_of_its_oxygens_on_Hf": 0.0}, "Zr": {"effective_coordination_number": 4.95, "oxygen_bond_angstrom": 2.059, "share_of_its_oxygens_on_Si": 0.32, "share_of_its_oxygens_on_Hf": 0.6}}, "Si_O_Si_bridges": 40, "oxygens_on_one_Si": 16, "O_O_bonds": 0}, "structure_from_the_learned_potentials": {"cell_angstrom": [10.5, 10.5, 29.0], "elements": "O Si O Si O O O Si Si Si Si O O O O O O O Si O O O O O O O O Si Si O O O Si Si Si Si O O O O O Si O Si Si O O Si O O O Si Si Si O O Si O O O O O O O O O O Si Si O O Si O O O Hf Hf O O O O Hf Hf O O Hf O O O Hf Hf O Hf O O O O O O Hf Hf Hf O Hf Hf O O O O O O O O O Hf Hf Hf O O O O Hf Hf O O O Hf O O Hf O Hf Hf O Hf O O O O Hf O O O O O O Zr O Zr O O Zr O O O Zr O O Zr O Zr Lu O O Lu O O", "tags": "00011100100010000111001100100010110000110000111000011111110011111011111012211122112222122111112111222211121111111112222122222211112121212212222211111111111111111111111", "positions_angstrom": [[5.39, 8.342, 5.696], [2.246, 3.444, 5.78], [2.34, 6.485, 7.764], [2.484, 9.79, 12.174], [9.249, 5.216, 10.592], [8.626, 8.337, 13.448], [1.194, 2.421, 5.063], [0.856, 8.887, 6.279], [8.076, 4.357, 9.871], [4.861, 2.137, 6.395], [2.404, 6.354, 6.135], [0.125, 1.775, 7.388], [8.487, 2.793, 10.047], [1.341, 10.381, 5.841], [5.27, 7.155, 8.012], [6.27, 3.005, 6.407], [5.158, 4.375, 8.255], [3.367, 3.046, 10.154], [2.412, 1.858, 10.777], [6.386, 9.531, 14.292], [3.773, 2.955, 5.488], [7.704, 4.504, 8.29], [9.068, 0.189, 10.574], [4.112, 6.144, 11.609], [3.962, 6.274, 5.766], [1.108, 8.76, 7.876], [2.592, 7.797, 9.978], [6.443, 4.4, 7.26], [5.823, 9.786, 6.31], [7.312, 9.922, 5.721], [6.918, 0.558, 9.81], [1.628, 7.661, 5.54], [3.861, 7.637, 10.985], [5.66, 2.398, 11.892], [0.986, 2.712, 8.368], [5.941, 8.342, 8.868], [6.418, 5.698, 6.267], [5.719, 9.681, 7.939], [5.733, 2.64, 10.264], [2.834, 0.321, 10.952], [4.353, 1.982, 7.946], [0.433, 1.247, 5.884], [5.031, 0.62, 5.836], [8.786, 10.09, 6.274], [2.258, 1.621, 13.858], [5.167, 8.241, 10.266], [3.559, 8.59, 12.25], [1.553, 7.498, 8.778], [9.752, 8.802, 6.011], [9.444, 0.815, 5.422], [1.853, 4.984, 5.445], [0.621, 5.138, 14.516], [0.247, 5.198, 9.979], [7.164, 8.136, 14.052], [2.125, 2.419, 12.356], [0.025, 6.357, 15.441], [7.966, 1.447, 10.725], [4.964, 1.096, 12.438], [0.121, 3.906, 9.015], [8.699, 10.322, 7.889], [7.528, 8.479, 9.295], [6.831, 4.967, 10.699], [2.86, 0.128, 13.55], [0.283, 6.688, 9.309], [1.281, 1.779, 9.653], [2.088, 3.343, 7.379], [1.517, 4.925, 10.865], [8.112, 10.013, 9.355], [4.654, 3.056, 9.127], [7.151, 4.681, 13.916], [7.341, 2.073, 12.176], [5.295, 6.881, 6.41], [1.747, 1.166, 17.294], [7.713, 0.716, 23.933], [7.385, 9.466, 22.12], [6.709, 5.48, 16.142], [8.229, 3.084, 14.467], [0.694, 7.701, 20.333], [10.154, 0.721, 23.882], [4.857, 9.472, 21.924], [8.905, 1.403, 15.766], [5.198, 2.51, 19.572], [1.023, 4.216, 22.409], [2.462, 4.214, 23.935], [4.904, 7.72, 23.882], [8.859, 5.966, 23.509], [6.076, 4.177, 20.383], [7.713, 4.216, 23.937], [2.136, 2.466, 22.121], [3.568, 0.257, 17.74], [9.516, 6.341, 19.935], [8.71, 0.303, 19.955], [1.454, 2.396, 19.085], [6.108, 0.784, 20.344], [2.463, 0.715, 23.935], [1.31, 4.186, 20.16], [4.1, 10.223, 15.971], [0.902, 0.762, 20.316], [7.385, 2.467, 22.122], [3.608, 5.965, 23.51], [3.609, 9.464, 23.509], [6.273, 4.217, 22.41], [5.978, 7.838, 20.292], [5.397, 5.883, 19.597], [3.858, 8.789, 20.102], [2.135, 9.466, 22.12], [7.767, 3.739, 16.272], [8.628, 8.141, 19.654], [8.82, 4.487, 20.044], [2.439, 9.477, 18.942], [4.118, 4.512, 18.735], [7.143, 2.502, 18.727], [0.096, 6.169, 18.3], [10.038, 2.281, 18.513], [8.758, 2.513, 19.943], [1.022, 0.716, 22.409], [8.859, 2.466, 23.51], [10.154, 4.221, 23.879], [10.108, 2.473, 21.925], [4.993, 9.618, 18.754], [7.714, 7.716, 23.934], [1.023, 7.716, 22.407], [8.858, 9.466, 23.509], [2.463, 7.714, 23.933], [10.107, 9.475, 21.923], [10.107, 5.975, 21.924], [10.39, 9.58, 19.762], [4.846, 4.919, 15.813], [6.399, 1.824, 14.947], [5.058, 0.418, 14.365], [2.135, 5.964, 22.12], [7.088, 9.619, 19.443], [6.273, 7.716, 22.409], [1.978, 3.859, 17.586], [6.272, 0.715, 22.408], [6.567, 6.005, 18.036], [7.386, 5.965, 22.123], [10.154, 7.721, 23.88], [6.251, 7.311, 12.984], [3.608, 2.465, 23.511], [4.858, 2.472, 21.926], [4.903, 4.22, 23.882], [4.904, 0.717, 23.881], [4.857, 5.974, 21.925], [0.577, 9.12, 15.341], [4.942, 3.721, 12.537], [2.19, 5.557, 18.782], [4.898, 2.062, 17.413], [3.512, 3.602, 16.283], [3.368, 1.67, 19.413], [3.491, 2.211, 14.746], [0.15, 0.441, 16.201], [7.262, 10.304, 17.61], [1.038, 6.021, 13.199], [3.556, 6.875, 19.693], [0.641, 7.63, 16.875], [7.226, 7.215, 15.407], [9.964, 4.018, 14.273], [7.111, 1.61, 16.893], [10.38, 9.435, 17.757], [6.071, 5.489, 12.384], [0.094, 8.008, 13.545], [0.993, 9.291, 12.217], [2.355, 6.862, 17.213], [2.694, 4.72, 12.464], [0.872, 1.467, 14.597], [2.082, 4.42, 14.806]]}, "structure_after_r2SCAN": {"cell_angstrom": [10.5, 10.5, 29.0], "elements": "O Si O Si O O O Si Si Si Si O O O O O O O Si O O O O O O O O Si Si O O O Si Si Si Si O O O O O Si O Si Si O O Si O O O Si Si Si O O Si O O O O O O O O O O Si Si O O Si O O O Hf Hf O O O O Hf Hf O O Hf O O O Hf Hf O Hf O O O O O O Hf Hf Hf O Hf Hf O O O O O O O O O Hf Hf Hf O O O O Hf Hf O O O Hf O O Hf O Hf Hf O Hf O O O O Hf O O O O O O Zr O Zr O O Zr O O O Zr O O Zr O Zr Lu O O Lu O O", "tags": "00011100100010000111001100100010110000110000111000011111110011111011111012211122112222122111112111222211121111111112222122222211112121212212222211111111111111111111111", "positions_angstrom": [[5.39, 8.342, 5.696], [2.246, 3.444, 5.78], [2.34, 6.485, 7.764], [2.434, 9.893, 12.158], [9.229, 5.24, 10.576], [8.499, 8.634, 13.51], [1.194, 2.421, 5.063], [0.856, 8.887, 6.279], [8.042, 4.387, 9.88], [4.861, 2.137, 6.395], [2.404, 6.354, 6.135], [0.125, 1.775, 7.388], [8.451, 2.83, 10.092], [1.341, 10.381, 5.841], [5.27, 7.155, 8.012], [6.27, 3.005, 6.407], [5.158, 4.375, 8.255], [3.316, 3.091, 10.099], [2.378, 1.923, 10.759], [6.155, 9.658, 14.289], [3.773, 2.955, 5.488], [7.704, 4.504, 8.29], [8.983, 0.226, 10.607], [4.022, 6.247, 11.659], [3.962, 6.274, 5.766], [1.108, 8.76, 7.876], [2.561, 7.85, 9.982], [6.443, 4.4, 7.26], [5.823, 9.786, 6.31], [7.312, 9.922, 5.721], [6.872, 0.62, 9.752], [1.628, 7.661, 5.54], [3.817, 7.728, 11.0], [5.577, 2.493, 11.899], [0.986, 2.712, 8.368], [5.941, 8.342, 8.868], [6.418, 5.698, 6.267], [5.719, 9.681, 7.939], [5.686, 2.673, 10.271], [2.843, 0.401, 10.949], [4.353, 1.982, 7.946], [0.433, 1.247, 5.884], [5.031, 0.62, 5.836], [8.786, 10.09, 6.274], [2.093, 1.736, 13.815], [5.142, 8.257, 10.258], [3.518, 8.707, 12.247], [1.553, 7.498, 8.778], [9.752, 8.802, 6.011], [9.444, 0.815, 5.422], [1.853, 4.984, 5.445], [0.44, 5.35, 14.477], [0.224, 5.211, 9.963], [7.018, 8.319, 14.018], [2.026, 2.505, 12.306], [-0.124, 6.594, 15.388], [7.881, 1.488, 10.734], [4.836, 1.228, 12.468], [0.121, 3.906, 9.015], [8.699, 10.322, 7.889], [7.512, 8.511, 9.323], [6.796, 5.016, 10.691], [2.723, 0.243, 13.553], [0.27, 6.692, 9.284], [1.248, 1.772, 9.648], [2.088, 3.343, 7.379], [1.49, 4.967, 10.865], [8.076, 10.058, 9.352], [4.627, 3.071, 9.115], [6.973, 4.852, 13.928], [7.239, 2.116, 12.181], [5.295, 6.881, 6.41], [1.476, 1.487, 17.266], [7.406, 1.103, 23.936], [7.078, 9.853, 22.122], [6.472, 5.693, 16.128], [8.068, 3.275, 14.492], [0.402, 8.094, 20.344], [9.847, 1.108, 23.885], [4.549, 9.859, 21.926], [8.704, 1.664, 15.801], [4.901, 2.909, 19.571], [0.715, 4.603, 22.411], [2.155, 4.602, 23.938], [4.596, 8.108, 23.884], [8.552, 6.353, 23.511], [5.819, 4.556, 20.395], [7.406, 4.603, 23.94], [1.828, 2.853, 22.123], [3.31, 0.59, 17.756], [9.253, 6.721, 19.925], [8.422, 0.672, 19.946], [1.17, 2.742, 19.073], [5.826, 1.171, 20.355], [2.156, 1.102, 23.937], [1.047, 4.535, 20.142], [3.882, 10.51, 16.015], [0.613, 1.121, 20.309], [7.078, 2.854, 22.124], [3.3, 6.352, 23.512], [3.301, 9.851, 23.511], [5.965, 4.604, 22.412], [5.694, 8.193, 20.297], [5.148, 6.24, 19.578], [3.553, 9.12, 20.113], [1.828, 9.853, 22.123], [7.562, 3.98, 16.277], [8.339, 8.502, 19.646], [8.538, 4.879, 20.051], [2.168, 9.814, 18.936], [3.875, 4.822, 18.793], [6.846, 2.873, 18.736], [-0.142, 6.517, 18.31], [9.741, 2.682, 18.557], [8.454, 2.906, 19.97], [0.715, 1.103, 22.412], [8.552, 2.854, 23.513], [9.847, 4.608, 23.881], [9.801, 2.86, 21.927], [4.707, 9.985, 18.811], [7.406, 8.103, 23.937], [0.716, 8.103, 22.409], [8.551, 9.853, 23.512], [2.156, 8.102, 23.935], [9.8, 9.862, 21.926], [9.799, 6.362, 21.926], [10.091, 9.951, 19.745], [4.62, 5.115, 15.785], [6.207, 2.018, 14.976], [4.892, 0.596, 14.4], [1.828, 6.352, 22.123], [6.793, 9.98, 19.477], [5.965, 8.103, 22.411], [1.768, 4.159, 17.574], [5.965, 1.102, 22.411], [6.295, 6.291, 18.0], [7.078, 6.352, 22.125], [9.847, 8.108, 23.882], [6.245, 7.458, 12.87], [3.301, 2.852, 23.513], [4.55, 2.859, 21.929], [4.596, 4.607, 23.884], [4.597, 1.105, 23.883], [4.549, 6.362, 21.928], [0.399, 9.356, 15.314], [4.866, 3.834, 12.498], [1.963, 5.855, 18.75], [4.63, 2.381, 17.403], [3.275, 3.805, 16.245], [3.086, 2.026, 19.399], [3.277, 2.408, 14.702], [-0.062, 0.679, 16.158], [6.992, 10.62, 17.634], [0.872, 6.179, 13.134], [3.296, 7.216, 19.639], [0.404, 7.903, 16.843], [7.036, 7.391, 15.366], [9.78, 4.232, 14.278], [6.88, 1.925, 16.934], [10.145, 9.734, 17.732], [5.99, 5.617, 12.337], [-0.038, 8.198, 13.517], [0.942, 9.398, 12.153], [2.12, 7.153, 17.186], [2.593, 4.828, 12.513], [0.676, 1.622, 14.502], [1.887, 4.624, 14.792]]}, "run_times": ["melt and quench of 2 cells with the learned potential PET-MAD, 64 runs (167 atoms): 2,313 to 8,141 s each on 4 vCPUs (AMD EPYC, Intel Xeon).", "r²SCAN relaxation, 128 runs (167 atoms): 123 to 738 s each on 16 vCPUs (AMD EPYC, Intel Xeon).", "HSE06 single point, 4 runs (167 atoms): 659 to 696 s each on 16 vCPUs (AMD EPYC)."]}